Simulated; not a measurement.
{"formula": "Na3Sr2TcO6", "space_group": "C2/m", "property": "band gap", "method": {"name": "HSE06, without phonons or spin–orbit coupling", "program": "dft", "known_error": "In our one test on a magnet of a 4d or 5d metal HSE06's gap was about 2 eV wider than the measured one, and in 44 magnetic insulators of 3d metals it missed by 0.7 eV on average."}, "notes": ["Whether the gap is direct is judged in the zone of the magnetic cell, which is twice as large as the crystal's primitive cell and folds its bands.", "The remaining notes are on the crystal's structure and ground state.", "r²SCAN can choose the wrong magnetic order, or give one to a crystal that really has none."], "caution": "Some of these results are doubtful; see the notes after them.", "structure": {"cell": {"a": 5.924, "b": 10.395, "c": 5.774, "beta": 109.49}, "sites": [["Na", "2a", 0, 0, 0], ["Na", "4g", 0, 0.3526, 0], ["Sr", "4h", 0, 0.169, 0.5], ["Tc", "2d", 0, 0.5, 0.5], ["O", "4i", 0.2915, 0, 0.7031], ["O", "8j", 0.2089, 0.3628, 0.7185]], "relaxed_in": "r²SCAN", "starting_structure": "a calculated one from the Alexandria database"}, "values": {"band_gap_eV": 1.9, "gap_type": "indirect, but nearly direct", "least_direct_gap_eV": 1.93}, "ground_state": {"method": "r²SCAN", "program": "dft", "energy_above_hull_meV_per_atom": 36, "band_gap_eV": 0.53, "magnetic_order": "antiferromagnetic", "kind_of_order_is_decided_in_this_method": false}, "notes_on_the_results": {"notes": ["HSE06 can hold up moments and open a false gap in a compound of a 4d or 5d metal that is really a metal, as many ruthenates and molybdates are.", "The remaining notes are on the crystal's structure and ground state.", "The magnetic order is undecided, since the lowest states are too close to rank with confidence.", "The gap depends on the order: in r²SCAN and on the same k-points, another state, with a net moment of 2.0 μB per formula unit, has a gap that is 0.13 eV narrower.", "In its magnetic order, a distortion strains the crystal by up to 0.3% and shifts atoms by up to 0.06 Å, which is averaged out in the structure that is given."]}, "run_times": {"this_property": ["HSE06 single point with band energies (24 atoms, 24 k-points, bands at 6 k-points, spin-polarised): 88 s on 16 vCPUs (Intel Xeon)."]}}